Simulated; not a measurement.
{"step": "HCl* → Cl* + H*", "covered_by": "Si*, 6 in the cell, or 4.8 a nm²", "face": "tetragonal MoSi₂(112)", "about": "Part of a network of reactions for the thermal atomic layer deposition of MoSi2 on itself. The slab was cut from the crystal at rev-vdW-DF2's lattice (a = 3.215, c = 7.867 Å), and is 8.3 Å thick, with its lowest 57% of atoms held and Si outermost. In rev-vdW-DF2 it had the lowest surface energy of 19 endings of 9 low-index faces that aren't polar, each in its smallest cell, at chemical potentials midway between those of the film's equilibria with its two neighbouring solids. In rev-vdW-DF2's tests of this slab with Cl, CO and an adatom, a finer k-mesh than the energies' moved an energy of adsorption by up to 0.02 eV (1.8%), a wider cell (where the site was the same) by 0.03 eV (2.3%), and more held layers by 0.09 eV (7.4%), where the percentages are of those energies' mean size. Its outer atoms shift off their symmetric places, in patterns that lie within 0.02 eV a cell of one another. The film is taken to be this form of the crystal, though it may grow in another, or be amorphous.", "method": "Plane-wave PAW DFT in our DFT code. rev-vdW-DF2 made the structures and vibrations, from starts that learned potentials proposed, and r²SCAN+rVV10, optB88-vdW and RPBE are single points on those structures. optB88-vdW is close kin to rev-vdW-DF2, so their agreement shows little. RPBE has no dispersion, so it binds large fragments too weakly, to the slab and to each other. A star marks what is adsorbed. Energies are electronic, with no zero-point energy unless they say so. PET-MAD ran with D3 dispersion. The slab is Mo24Si60, with its lowest 48 atoms held, in a cell of 1.24 nm² by 25 Å, with a dipole correction. Its k-mesh is 2×2 shifted for structures and 3×3 for energies, which are extrapolated from a Gaussian smearing of 0.2 eV. Each energy had a search for lower electronic states. rev-vdW-DF2's also tested for a magnet, and the other methods have spin only where it found one. In a bond or a structure the slab's atoms are marked (s) and the layer's (l), and z is from the slab's highest atom under the layer alone. Atoms count as bonded within 1.22 times the sum of their covalent radii plus 0.1 Å, and hollows of different stacking aren't told apart. Wavenumbers are with the slab held still, so by the reduced mass the stretch of a bond to one of its atoms is too low, by up to about half where that atom is much the lighter. The layer is held still too, so the stretch of a heavy atom's bond to one of its light atoms can be several times too low. The layer serves as the surface. Its atoms stay near their places in the lowest arrangement found in which all touch the slab, and none of the slab's moves by over about 1.8 Å. Each energy is taken against that layer alone. Whatever the equation names is added to the whole layer. Whether such a layer would form, or last at a process's temperature, isn't tested here. Each reactant and product is at its lowest found, in a cell of its own with the whole layer.", "the_layer_alone_in_rev-vdW-DF2": {"copies_by_their_bonds": {"Si to 5 Si": 2, "Si to 1 Mo and 4 Si": 2, "Si to 1 Mo and 2 Si": 2}, "contacts_of_bonding_length_between_copies": {"Si–Si": 2}, "it_rebuilds_the_face": "It moves atoms of the slab by up to about 1.3 Å."}, "search": "The learned potential PET-MAD began 18 scans and 40 guesses with the bonds half made, and refined the lowest. DFT tried 3 of its lowest paths, and a lower one may exist. Moves between sites are taken to be faster than the step.", "known_errors": ["Against 15 barriers of small molecules on Ru, Rh, Ir and NiAl, derived from measurements (three are those of functionals that match molecular beams, one of them RPBE), the mean absolute error was 0.41 eV (46% of the mean size) in rev-vdW-DF2, 0.50 (55%) in r²SCAN+rVV10, 0.35 (39%) in optB88-vdW and 0.16 (18%) in RPBE. On average rev-vdW-DF2 put the 7 from the gas 0.56 eV (77%) too low, the 5 splittings on the surface 0.29 eV (31%) too low and the 3 recombinations 0.28 eV (22%) too high. In rev-vdW-DF2, 29 differences between them of over 0.2 eV (0.87 on average) were 58% off, and 86% had the right sign. So rev-vdW-DF2 missed our pass mark (0.2 eV and 25%, with differences under 50% off and 85% right in sign). RPBE met it. Trends between faces are barely tested. No measured case had a halogen, a precursor or a large ligand, or was on Mo or a silicide.", "That check is of clean faces. Among spectators only two values were checked, water's binding among O on Ru and CO's barrier to burning among O on Rh (with 0.44 of a layer, against the measured 0.5), and the mean absolute error was 0.18 eV (20% of the mean size) in rev-vdW-DF2, 0.33 (37%) in r²SCAN+rVV10, 0.18 (21%) in optB88-vdW and 0.27 (30%) in RPBE. These are too few for a pass.", "A lower arrangement may exist. A fragment that is no step's reactant has seldom had such a start.", "Of 161 random states and tops on covered faces, a search twice as long from another seed found one lower by over 0.1 eV for 29 (18%), by 1.12 eV at most, and only a higher one for 25. It found one for 1 of the 2 that had none.", "In 14 random cases with no spin in the narrower cells, VASP's r²SCAN+rVV10 gave the saddles' heights over their two ends within 0.008 eV of this program's on average (1.0% of their mean size), and 0.04 eV at worst."], "outcome": "The top is a saddle that was converged on DFT's forces, with a negative curvature along its mode. DFT relaxations from its two sides gave the structures before and after it. Those could stop at 0.05 eV/Å, so either may be a shelf and no true minimum.", "top_above_the_reactants_eV": {"covered": {"rev-vdW-DF2": 0.12, "r²SCAN+rVV10": 0.17, "optB88-vdW": 0.13, "RPBE": 0.07, "range": "0.10 eV, 82% of their mean size (0.05 eV without RPBE)"}, "clean": {"rev-vdW-DF2": 0.21, "r²SCAN+rVV10": 0.24, "optB88-vdW": 0.25, "RPBE": 0.28}}, "top_above_the_free_molecule_eV": {"covered": {"rev-vdW-DF2": -0.23, "r²SCAN+rVV10": -0.19, "optB88-vdW": -0.25, "RPBE": 0.15, "range": "0.40 eV, 195% of their mean size (0.06 eV without RPBE)", "signs": "differ, but only by RPBE's"}, "clean": {"rev-vdW-DF2": -0.06, "r²SCAN+rVV10": -0.05, "optB88-vdW": -0.05, "RPBE": 0.29}}, "top_above_the_products_eV": {"covered": {"rev-vdW-DF2": 1.74, "r²SCAN+rVV10": 1.94, "optB88-vdW": 1.79, "RPBE": 1.69, "range": "0.25 eV, 14% of their mean size (0.20 eV without RPBE)"}, "clean": {"rev-vdW-DF2": 1.96, "r²SCAN+rVV10": 2.19, "optB88-vdW": 2.05, "RPBE": 2.02}}, "reaction_energy_eV": {"covered": {"rev-vdW-DF2": -1.62, "r²SCAN+rVV10": -1.77, "optB88-vdW": -1.66, "RPBE": -1.62, "range": "0.15 eV, 9% of their mean size (0.15 eV without RPBE)", "signs": "agree"}, "clean": {"rev-vdW-DF2": -1.75, "r²SCAN+rVV10": -1.94, "optB88-vdW": -1.8, "RPBE": -1.74}}, "rise_of_the_top_from_the_clean_face_eV": {"rev-vdW-DF2": -0.17, "r²SCAN+rVV10": -0.14, "optB88-vdW": -0.2, "RPBE": -0.14, "range": "0.06 eV, 37% of their mean size (0.06 eV without RPBE)", "signs": "agree"}, "rates": {"about": "By transition-state theory, at kT/h over the highest in free energy of the top and the two sides, with no tunnelling, diffusion or count of equivalent paths. Where two fragments meet, a constant is per site, and is to be multiplied by both coverages. The adsorbate's atoms vibrate harmonically on a rigid slab, with imaginary modes and those under 50 cm⁻¹ raised to that, which understates the entropy of what is loosely bound. They leave out the layer's own vibrations and the entropy of its arrangements.", "°C": [200, 300, 400], "forward": {"rev-vdW-DF2_zero_point_change_to_the_top_eV": -0.01, "rev-vdW-DF2_prefactor_over_the_top_at_300_°C_per_s": "5.9e+11", "log10_rate_constant_per_s": {"rev-vdW-DF2": [10.6, 10.8, 10.9], "r²SCAN+rVV10": [10.1, 10.4, 10.6], "optB88-vdW": [10.5, 10.7, 10.8], "RPBE": [11.2, 11.3, 11.3], "range": [1.1, 0.9, 0.7], "range_without_RPBE": [0.5, 0.4, 0.3]}}, "backward": {"rev-vdW-DF2_zero_point_change_to_the_top_eV": -0.04, "rev-vdW-DF2_prefactor_over_the_top_at_300_°C_per_s": "1.0e+13", "log10_rate_constant_per_s": {"rev-vdW-DF2": [-5.2, -2.0, 0.2], "r²SCAN+rVV10": [-7.3, -3.8, -1.3], "optB88-vdW": [-5.7, -2.4, -0.1], "RPBE": [-4.7, -1.6, 0.6], "range": [2.6, 2.2, 1.9], "range_without_RPBE": [2.1, 1.8, 1.5]}}, "from_the_gas": {"about": "Of an ideal gas that is trapped at every collision, and then either leaves or takes this step, on 15 sites a nm².", "collisions_per_site_and_s_at_10_Pa": [13000.0, 12000.0, 11000.0], "log10_chance_per_collision": {"rev-vdW-DF2": [-0.3, -0.5, -0.7], "r²SCAN+rVV10": [-0.5, -0.7, -0.9], "optB88-vdW": [-0.2, -0.4, -0.5], "RPBE": [-4.0, -3.6, -3.4], "range": [3.8, 3.2, 2.9], "range_without_RPBE": [0.3, 0.3, 0.4]}}}, "in_rev-vdW-DF2": {"apart": {"HCl*": "no bond to the slab", "Cl*": "Cl to 1 Si", "H*": "H to 1 Si"}, "along_the_path": {"before": {"eV_against_the_top_on_the_structures_mesh": -0.09, "parting_Cl1–H2_Å": 1.33, "bonded": "no bond to the slab"}, "top": {"eV_against_the_top_on_the_structures_mesh": 0.0, "parting_Cl1–H2_Å": 1.37, "bonded": "no bond to the slab"}, "after": {"eV_against_the_top_on_the_structures_mesh": -1.48, "parting_Cl1–H2_Å": 2.97, "bonded": "Cl to 1 Si; H to 1 Si"}}, "at_the_top": {"bonds_to_the_slab_Å": "none, and the nearest contact is 2.18 Å", "own_bonds_Å": {"Cl1–H2": 1.37}, "bader_charge_e": -0.11, "bader_charges_e": {"Cl1": -0.36, "H2": 0.25}, "work_function_eV": {"the_layer_alone": 4.69, "with_it": 4.76}, "wavenumbers_cm-1": "31i 40 72 494 575 1769", "structure_Å": "Cl1 0.00 0.00 2.04; H2 1.20 -0.27 1.43"}}, "notes_on_the_results": {"doubts": ["In rev-vdW-DF2 2 of 4 starts of Cl* didn't stay as they were. The lowest of those moved an atom of the surface by 1.6 Å, 0.20 eV above the given state."]}, "run_times": ["a search for a fragment's layers with the learned potential PET-MAD (113 atoms): 2,237 s on 16 vCPUs (AMD EPYC).", "anneals by molecular dynamics, and relaxations with a learned potential, and not DFT (90 atoms): 130 s on one shared H100.", "relaxations with a learned potential, and not DFT (90 atoms): 1 s on one shared H100.", "rev-vdW-DF2 relaxation of a slab in our DFT code, 5 runs (90 atoms): 49 to 120 s each on 16 vCPUs (AMD EPYC, Intel Xeon).", "rev-vdW-DF2 single point on a slab in our DFT code, with a search for lower electronic states, 3 runs (90 to 92 atoms): 27 to 302 s each on 16 vCPUs (AMD EPYC, Intel Xeon).", "a search for a fragment's poses with the learned potential PET-MAD (92 atoms): 141 s on 16 vCPUs (Intel Xeon).", "a search for a step's saddles with the learned potential PET-MAD (92 atoms): 1,632 s on 16 vCPUs (AMD EPYC).", "rev-vdW-DF2 search for a saddle and its ends in our DFT code, with the learned potential PET-MAD choosing the steps (92 atoms): 1,252 s on 16 vCPUs (Intel Xeon).", "r²SCAN+rVV10 single point on a slab in our DFT code, with a search for lower electronic states, 2 runs (90 to 92 atoms): 81 to 95 s each on 16 vCPUs (AMD EPYC).", "optB88-vdW single point on a slab in our DFT code, with a search for lower electronic states, 2 runs (90 to 92 atoms): 35 to 47 s each on 16 vCPUs (AMD EPYC).", "RPBE single point on a slab in our DFT code, with a search for lower electronic states, 2 runs (90 to 92 atoms): 33 to 41 s each on 16 vCPUs (AMD EPYC).", "rev-vdW-DF2 force constants of an adsorbate by finite differences in our DFT code (92 atoms): 423 s on 16 vCPUs (Intel Xeon)."]}